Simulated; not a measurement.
{"formula": "Li2B2O4(OH)4", "space_group": "P2_1/c", "property": "relaxed structure and formation energy", "method": {"name": "r²SCAN+rVV10", "program": "dft", "known_error": "On layered crystals in our tests, it missed measured formation enthalpies by 0.08 eV per atom and volumes by 1.9% on average. Its competing phases and elements may have used any of our builds. Put on one zero, their energies agreed within 0.13 meV per atom in nine of ten, but about one magnetic run in fifty ended in another state."}, "notes": ["The hull is built from a list of measured and predicted phases of these elements, in the same method. Most of those were relaxed by a learned potential and then loosely by DFT, which in a few left the potential's cell as it was.", "The formation energy leaves out zero-point energy, which matters with so much hydrogen.", "A label such as H1 counts that element's sites, in the structure's order.", "The formation energy is relative to bcc Li, H₂ molecules, α-rhombohedral B and O₂ molecules.", "Our list of phases has no other structure of this formula, so none was compared.", "The gap in r²SCAN+rVV10 is typically 20 to 30% too narrow, by our tests."], "values": {"formation_energy_eV_per_atom": -1.621, "energy_above_hull_meV_per_atom": 97, "cohesive_energy_eV_per_atom": 4.62, "band_gap_eV": 4.41, "gap_is_direct": true, "least_direct_gap_eV": 4.41, "density_g_per_cm3": 2.09, "volume_Å3_per_atom": 8.32, "magnetic_order": "none", "dimensions_of_bonding": 2, "is_polar": false, "nearest_neighbours_Å": {"H–O": 0.98, "B–O": 1.44, "O–O": 1.48, "Li–O": 1.96}, "neighbours": {"Li": "6 O at 1.96 to 2.20 Å [2 more O at 2.70 to 2.74 Å]", "H1": "1 O at 0.98 Å, facing 1 O at 1.94 Å (O–H···O 172°)", "H2": "1 O at 0.98 Å, facing 1 O at 1.74 Å (O–H···O 177°)", "B": "4 O at 1.44 to 1.51 Å", "O1 and O2": "1 O at 1.48 Å, 1 B at 1.49 to 1.51 Å (O–O–B 105 to 108°) and 2 Li at 1.99 to 2.20 Å", "O3": "1 H at 0.98 Å, 1 B at 1.45 Å and 2 Li at 1.96 and 2.10 Å", "O4": "1 H at 0.98 Å and 1 B at 1.44 Å"}, "shortest_distances_of_other_pairs_Å": {"Li–Li": 2.76}, "lowest_mixture_of_other_formulas": [{"formula": "LiB(OH)4", "space_group": "Pbca", "share_of_atoms": 0.625, "formation_energy_eV_per_atom": -1.693, "structure_is_from": "the Materials Project"}, {"formula": "LiBO2", "space_group": "I-42d", "share_of_atoms": 0.25, "formation_energy_eV_per_atom": -2.604, "structure_is_from": "the Materials Project"}, {"formula": "O2", "space_group": "C2/m", "share_of_atoms": 0.125, "formation_energy_eV_per_atom": -0.068, "structure_is_from": "the Materials Project"}], "energy_above_that_mixture_meV_per_atom": 97}, "measured": ["Measured at an unlisted temperature: a = 7.040 Å, b = 7.880 Å, c = 5.085 Å and β = 97.98° (Zeitschrift für Kristallographie 157, 251, 1981; COD 8103582). The relaxed volume is 4.7% smaller. In the measured cell, the relaxed fractional coordinates put every atom but H within 0.05 Å of its measured place, and every H within 0.31 Å. A measured place of H is often rough, above all where it was found with X-rays, which hardly see H and put it too near the atom that it is bonded to.", "Measured: density 1.97 g/cm³ (measured density).", "Measured: volume 8.73 Å³/atom (diffraction)."], "structure": {"cell": {"a": 6.954, "b": 7.775, "c": 4.987, "beta": 98.92}, "sites": [["Li", "4e", 0.0971, 0.1744, 0.0623], ["H", "4e", 0.3439, 0.7207, 0.2603], ["H", "4e", 0.3963, 0.1339, 0.4149], ["B", "4e", 0.2004, 0.5332, 0.0287], ["O", "4e", 0.0528, 0.6235, 0.8231], ["O", "4e", 0.1046, -0.0006, 0.7719], ["O", "4e", 0.2557, 0.127, 0.415], ["O", "4e", 0.3565, 0.6537, 0.0985]], "relaxed_in": "r²SCAN+rVV10", "before_relaxation": {"source": "a measured one from the Crystallography Open Database", "space_group": "P2_1/c", "cell": {"a": 7.04, "b": 7.88, "c": 5.085, "beta": 97.98}, "sites": [["Li", "4e", 0.1007, 0.1733, 0.0634], ["H", "4e", 0.337, 0.701, 0.209], ["H", "4e", 0.366, 0.132, 0.414], ["B", "4e", 0.1993, 0.5319, 0.0274], ["O", "4e", 0.0556, 0.6246, 0.8289], ["O", "4e", 0.1019, 0.0033, 0.7653], ["O", "4e", 0.254, 0.1252, 0.4097], ["O", "4e", 0.3541, 0.6484, 0.0973]]}}, "notes_on_the_results": {"notes": ["DFT reaches this structure both by itself and after a learned potential has taken the relaxation's first steps. No distortion of lower symmetry was looked for, except any that an order of spins or orbitals brings, so the crystal may be unstable against one.", "Through its 6 O, Li shares edges with 3 Li, and corners with 6 B. Through its 4 O, B shares corners with 6 Li.", "The strongest bonds, judged by their lengths, form layers, and the shortest contact between those is H–O at 1.74 Å. Between atoms other than H it is O–O at 2.72 Å.", "The relaxed crystal is itself among the listed phases, one from the Materials Project, and the Materials Project or the COD lists a sample in its space group.", "No moments survive from a start with parallel spins.", "The band gap is direct, at the zone-boundary point k = (0.5, 0, 0). The valence bands are as high at Γ, to within 0.01 eV. Here k is in the reciprocal axes of the conventional cell."]}, "run_times": {"relaxation_and_ground_state": ["The learned potential PET-MAD, first guess at the structure, which DFT may not use (32 atoms): 16 s on 4 vCPUs (AMD EPYC).", "r²SCAN+rVV10 single point, 2 runs (32 atoms, 45 k-points, spin-polarised): 10 to 18 s each on 4 vCPUs (AMD EPYC 9R45).", "r²SCAN+rVV10 relaxation, 2 runs (32 atoms): 10 s (45 k-points, 11 steps) and 12 s (144 k-points, 2 steps) on 16 vCPUs.", "r²SCAN+rVV10 relaxation, 2 runs (32 atoms, 24 k-points): 9 s (7 steps) and 22 s (10 steps) on 4 vCPUs.", "r²SCAN+rVV10 single point with band energies, 2 runs (32 atoms, 45 k-points): 13 s (bands at 67 k-points) and 19 s (bands at 10 k-points) on 4 vCPUs.", "Together these used 13 vCPU-minutes."]}}